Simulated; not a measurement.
{"formula": "Y2Ni2Ge", "space_group": "C2/c", "property": "plasma frequency and Fermi velocity", "method": {"name": "r²SCAN", "program": "The DFT code and BoltzTraP2 26.3.1", "known_error": "In our tests on 28 metals, its plasma frequencies missed the measured ones by 13% in the median and were mostly too high, most of all in the magnets Fe and FeSn, at 1.7 and 2.6 times the measured."}, "notes": ["BoltzTraP2 interpolated the bands from 6954 irreducible k-points. The sums over the Fermi surface are at 300 K, without spin–orbit coupling. The plasma frequency is Drude's, unscreened. All electrons are taken to have one mean free path λ, which isn't calculated. Correlations that make electrons heavier are left out."], "values": {"plasma_frequency_eV": 2.23, "rms_fermi_velocity_1e5_m_per_s": 2.48, "resistivity_times_mean_free_path_1e-16_ohm_m2": 26.5, "lowest_plasma_frequency_eV": 2.09, "highest_plasma_frequency_eV": 2.41, "resistivity_times_mean_free_path_along_best_axis_1e-16_ohm_m2": 23.3, "resistivity_times_mean_free_path_along_worst_axis_1e-16_ohm_m2": 29.7}, "structure": {"cell": {"a": 9.166, "b": 5.336, "c": 7.631, "beta": 103.68}, "sites": [["Y", "8f", 0.15, 0.1411, 0.1509], ["Ni", "8f", 0.1338, 0.3661, 0.4984], ["Ge", "4e", 0, 0.6464, 0.25]], "relaxed_in": "r²SCAN", "starting_structure": "a calculated one from the Alexandria database"}, "ground_state": {"method": "r²SCAN", "program": "dft", "energy_above_hull_meV_per_atom": 56, "magnetic_order": "none"}, "notes_on_the_results": {"notes": ["The plasma frequency is 2.41 eV normal to the ab plane, 2.18 along b and 2.09 along a, with a root mean square of 2.23. On their own k-mesh, these sums have 0.56 states per eV and atom at the Fermi level.", "The resistivity times λ is 23.3 × 10⁻¹⁶ Ω m² at 17° from the normal to the ab plane, 27.4 along b and 29.7 at 17° from a, with a harmonic mean of 26.5."]}, "run_times": {"this_property": ["r²SCAN single point with band energies, 15 runs (10 atoms, 240 k-points): from 11 s (bands at 115 k-points) to 43 s (bands at 1,159 k-points) on 16 vCPUs (AMD EPYC), summing to 6.7 min.", "BoltzTraP2, band interpolation and Boltzmann transport, 4 runs (10 atoms, 7 bands): from 3 s (115 irreducible k-points) to 26 s (2,288 irreducible k-points) on 4 vCPUs (AMD EPYC), summing to 37 s.", "BoltzTraP2, band interpolation and Boltzmann transport (10 atoms, 7 bands, 6,954 irreducible k-points): 97 s on 32 vCPUs (AMD EPYC).", "Together these used 2.7 vCPU-hours."]}}